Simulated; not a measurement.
{"material": "amorphous SiO₂/largely crystalline HfO₂ with an oxide layer of 50% Al and 50% Ba", "family": "dipole layers between amorphous silica and largely crystalline hafnia", "design": {"dopant": "Ba", "codopant": "Al", "share": 50}, "added_cations_1e14_per_cm2": {"Al": 3.63, "Ba": 3.63}, "method": "Learned potentials made this structure. NEP89 quenched the two films, and PET-MAD relaxed them, and then, with every mass set to 25 u, melted the middle of the stack at 5000 K, held it at 3200 K for 4.5 ps, cooled it to 1400 K in 9 ps and then to 100 K, and relaxed it. r²SCAN at 500 eV (PAW, Γ point, dipole correction) then relaxed it for up to 12 steps, towards 0.12 eV/Å. Atoms tagged 0 stayed where the potentials put them, and those tagged 2 moved as one body. The undoped stacks' and crystalline oxides' values were calculated beforehand in the DFT code, with the same PAW files. A threshold shift is the vacuum step of a blank, which is the same stack with a layer of HfO₂, less this stack's.", "check_against_measurements": "This method missed its check: for six elements, differences between mean shifts were 0.32 V off, where 0.25 was allowed and predicting no change gives 0.44. That supports a large change's direction, and not its size. The other quantities are unchecked. Measured with Al alone, in other stacks: +40 mV for each 10¹⁴/cm² (Suarez-Segovia et al., IEEE Electron Device Letters), and +0.12 V for 0.56 nm of its oxide (Zheng et al., IEEE Transactions on Electron Devices, 2022). No measured shift was compared for Ba.", "limits": "There is no silicon channel, gate metal or fixed charge, and the layer was put at the interface by hand. The potentials have no explicit long-range electrostatics. PET-MAD's energies favour large dipoles more than r²SCAN's do, so it probably exaggerates differences between layers. The slab's free faces can set its gap. The melt's height is fixed by an assumed volume for each oxide, which the added thickness mostly repeats.", "note": "This is one small glass. Its step scatters from glass to glass by 0.6 to 1.2 V, depending on the layer, so only the mean of many is a prediction. A state's shares are as the DFT code divides it among the atoms, and another division would give other shares.", "zero_of_the_shifts": "The blank only adds HfO₂ to HfO₂, which should shift nothing, yet its vacuum step lies 0.26 ± 0.05 V from that of the stack with no layer, for an unknown cause. So the zero of these shifts is unsure by about that much, and those from the blank were mostly more negative than the measured ones.", "threshold_shift_of_all_cells_V": {"mean": -0.695, "standard_error": 0.081, "cells": 128, "mean_from_the_stack_with_no_layer": -0.43}, "r2SCAN": {"vacuum_step_hafnia_less_silica_eV": -0.61, "slab_gap_eV": 4.208, "highest_filled_state_shares": {"O": 0.94, "Si": 0.0, "Hf": 0.01, "Al": 0.03, "Ba": 0.01}, "lowest_empty_state_shares": {"O": 0.4, "Si": 0.0, "Hf": 0.6, "Al": 0.0, "Ba": 0.0}, "threshold_shift_V": -0.961, "largest_force_left_eV_per_angstrom": 0.062, "dopants": {"Al": {"effective_coordination_number": 4.07, "oxygen_bond_angstrom": 1.781, "share_of_its_oxygens_on_Si": 0.64, "share_of_its_oxygens_on_Hf": 0.29}, "Ba": {"effective_coordination_number": 5.66, "oxygen_bond_angstrom": 2.742, "share_of_its_oxygens_on_Si": 0.5, "share_of_its_oxygens_on_Hf": 0.55}}, "Si_O_Si_bridges": 41, "oxygens_on_one_Si": 14, "O_O_bonds": 0}, "structure_from_the_learned_potentials": {"cell_angstrom": [10.5, 10.5, 29.0], "elements": "O Si Si O O Si Si O O Si O O O O O O Si Si O O O O O Si O O O O O Si O O Si Si Si O O O O O Si O Si O O Si O Si O O O O O O Si Si Si O Si O Si O O O O O Si Si Si O O O O O O O Hf O O Hf Hf O Hf O Hf O O Hf O O O Hf O O Hf O Hf O O Hf O O O O Hf O O O Hf Hf O O O Hf O Hf O Hf O O O Hf O Hf O Hf O O O Hf O O Hf O O Hf O Hf O O O Hf O O O Al Al O Ba O O O O Ba Ba O Al Ba O Al O O", "tags": "011101101001001000001100111100000101100011010011010001100011010011011000122121121211212112122221111211222212211222212111211221121211122122112122111111111111111111", "positions_angstrom": [[3.617, 1.126, 7.453], [8.311, 1.834, 13.357], [6.514, 1.53, 11.065], [7.634, 0.825, 10.125], [2.63, 7.328, 5.626], [7.089, 6.916, 11.953], [10.285, 3.065, 11.282], [6.095, 4.151, 5.863], [7.236, 6.142, 13.329], [1.507, 3.139, 6.249], [9.418, 0.23, 6.08], [1.959, 8.091, 10.103], [2.141, 4.634, 6.01], [0.182, 6.115, 6.072], [5.951, 2.84, 10.26], [10.441, 2.784, 5.917], [6.279, 2.517, 6.053], [1.749, 6.162, 6.402], [7.219, 9.412, 6.932], [8.988, 1.961, 8.003], [5.288, 0.591, 11.528], [4.137, 9.273, 13.44], [2.459, 2.173, 5.352], [8.832, 9.543, 7.033], [4.331, 3.918, 14.34], [4.274, 8.894, 10.802], [1.309, 8.415, 12.756], [10.272, 7.295, 11.026], [9.32, 8.074, 6.636], [2.61, 7.685, 8.722], [4.846, 8.746, 6.393], [6.202, 2.205, 7.652], [6.778, 5.261, 6.854], [7.772, 9.438, 13.534], [9.443, 6.507, 7.008], [0.515, 10.064, 10.864], [2.337, 8.296, 15.236], [1.699, 2.822, 7.844], [9.465, 6.393, 8.64], [7.808, 2.2, 5.602], [0.848, 8.521, 11.206], [5.613, 6.724, 11.185], [3.26, 8.761, 6.169], [10.095, 4.573, 10.647], [5.09, 1.649, 5.337], [9.194, 1.832, 6.378], [2.798, 1.562, 9.876], [4.183, 10.0, 11.96], [9.324, 9.931, 8.531], [8.011, 6.214, 10.812], [3.969, 6.852, 9.035], [2.619, 8.9, 7.647], [6.53, 4.688, 8.353], [8.678, 0.238, 13.082], [3.06, 4.278, 15.284], [3.077, 2.262, 8.48], [6.088, 8.315, 7.299], [6.265, 6.781, 6.809], [9.508, 6.095, 10.248], [9.431, 2.808, 12.638], [3.602, 1.123, 5.822], [1.716, 4.471, 14.394], [8.343, 5.433, 6.509], [1.749, 6.509, 8.01], [6.496, 10.085, 14.322], [7.28, 8.548, 12.193], [5.746, 3.326, 8.73], [9.022, 0.921, 9.254], [5.004, 7.68, 10.029], [5.972, 8.356, 8.932], [3.092, 10.142, 5.319], [4.138, 3.494, 8.58], [6.988, 0.803, 18.019], [0.435, 7.883, 21.657], [0.484, 9.634, 23.612], [8.373, 6.134, 16.07], [1.85, 9.632, 22.137], [3.236, 5.528, 16.316], [1.604, 6.133, 19.967], [7.099, 2.626, 22.156], [0.486, 8.018, 19.389], [5.687, 0.88, 21.667], [8.178, 2.536, 18.525], [4.483, 1.794, 18.355], [9.69, 4.377, 23.248], [1.59, 9.671, 20.032], [8.542, 9.63, 23.677], [0.141, 4.432, 19.512], [1.595, 2.557, 19.968], [8.21, 4.376, 21.869], [3.724, 4.195, 19.077], [7.099, 6.127, 22.155], [3.285, 9.63, 23.672], [8.544, 6.13, 23.677], [1.85, 2.632, 22.134], [7.007, 9.643, 20.042], [5.778, 7.956, 19.527], [9.28, 4.124, 17.917], [9.545, 2.616, 19.946], [7.102, 9.628, 22.151], [1.687, 0.839, 17.855], [4.569, 9.479, 19.169], [5.729, 2.626, 23.628], [5.683, 4.375, 21.669], [1.848, 6.132, 22.137], [2.965, 7.883, 21.853], [6.91, 6.049, 20.01], [8.213, 7.878, 21.864], [9.689, 7.879, 23.247], [5.599, 4.504, 19.551], [8.199, 2.176, 14.894], [5.684, 7.871, 21.669], [8.543, 2.626, 23.681], [9.691, 0.879, 23.246], [5.729, 6.124, 23.628], [2.481, 9.637, 16.694], [0.433, 4.381, 21.656], [5.578, 0.652, 19.498], [9.602, 9.657, 19.894], [4.65, 6.436, 18.91], [0.486, 2.632, 23.613], [2.719, 2.633, 18.203], [6.692, 2.645, 20.01], [4.432, 4.38, 23.25], [5.728, 9.628, 23.618], [2.825, 5.965, 18.199], [1.415, 4.364, 17.979], [2.967, 0.88, 21.851], [9.473, 0.982, 17.952], [4.432, 7.879, 23.25], [2.91, 2.903, 16.218], [9.659, 6.256, 19.266], [0.376, 0.815, 19.539], [2.963, 4.384, 21.853], [0.485, 6.13, 23.614], [8.422, 9.637, 18.332], [0.438, 0.886, 21.655], [4.433, 0.879, 23.248], [5.836, 7.548, 15.342], [9.946, 8.515, 17.673], [8.216, 0.878, 21.861], [8.1, 5.917, 17.981], [3.286, 2.631, 23.664], [3.286, 6.133, 23.669], [4.334, 9.991, 16.187], [1.592, 0.972, 11.009], [5.174, 9.053, 14.945], [7.243, 7.892, 18.118], [3.572, 3.975, 12.066], [10.029, 1.811, 10.218], [2.039, 7.866, 17.95], [6.974, 2.155, 12.477], [8.515, 8.348, 14.47], [0.369, 6.779, 14.955], [5.599, 1.905, 15.69], [6.774, 4.248, 17.952], [2.266, 9.447, 13.842], [0.33, 2.272, 15.493], [1.727, 0.17, 15.031], [7.383, 6.969, 14.889], [2.735, 0.223, 12.192], [1.294, 2.649, 11.699]]}, "structure_after_r2SCAN": {"cell_angstrom": [10.5, 10.5, 29.0], "elements": "O Si Si O O Si Si O O Si O O O O O O Si Si O O O O O Si O O O O O Si O O Si Si Si O O O O O Si O Si O O Si O Si O O O O O O Si Si Si O Si O Si O O O O O Si Si Si O O O O O O O Hf O O Hf Hf O Hf O Hf O O Hf O O O Hf O O Hf O Hf O O Hf O O O O Hf O O O Hf Hf O O O Hf O Hf O Hf O O O Hf O Hf O Hf O O O Hf O O Hf O O Hf O Hf O O O Hf O O O Al Al O Ba O O O O Ba Ba O Al Ba O Al O O", "tags": "011101101001001000001100111100000101100011010011010001100011010011011000122121121211212112122221111211222212211222212111211221121211122122112122111111111111111111", "positions_angstrom": [[3.617, 1.126, 7.453], [8.471, 1.787, 13.277], [6.564, 1.574, 11.066], [7.68, 0.87, 10.124], [2.63, 7.328, 5.626], [7.14, 6.9, 11.867], [10.367, 3.074, 11.211], [6.095, 4.151, 5.863], [7.307, 6.145, 13.24], [1.507, 3.139, 6.249], [9.418, 0.23, 6.08], [1.938, 8.024, 10.1], [2.141, 4.634, 6.01], [0.182, 6.115, 6.072], [6.005, 2.887, 10.263], [10.441, 2.784, 5.917], [6.279, 2.517, 6.053], [1.749, 6.162, 6.402], [7.219, 9.412, 6.932], [8.988, 1.961, 8.003], [5.324, 0.626, 11.424], [4.304, 9.252, 13.294], [2.459, 2.173, 5.352], [8.832, 9.543, 7.033], [4.59, 3.922, 13.942], [4.25, 8.928, 10.694], [1.392, 8.354, 12.702], [10.236, 7.304, 11.027], [9.32, 8.074, 6.636], [2.61, 7.685, 8.722], [4.846, 8.746, 6.393], [6.202, 2.205, 7.652], [6.778, 5.261, 6.854], [7.941, 9.421, 13.348], [9.443, 6.507, 7.008], [0.553, 10.051, 10.85], [2.655, 8.239, 15.049], [1.699, 2.822, 7.844], [9.465, 6.393, 8.64], [7.808, 2.2, 5.602], [0.845, 8.503, 11.193], [5.623, 6.749, 11.166], [3.26, 8.761, 6.169], [10.192, 4.591, 10.595], [5.09, 1.649, 5.337], [9.194, 1.832, 6.378], [2.82, 1.538, 9.858], [4.25, 10.026, 11.862], [9.324, 9.931, 8.531], [8.006, 6.131, 10.729], [3.969, 6.852, 9.035], [2.619, 8.9, 7.647], [6.53, 4.688, 8.353], [8.853, 0.221, 12.897], [3.396, 4.267, 14.975], [3.077, 2.262, 8.48], [6.088, 8.315, 7.299], [6.265, 6.781, 6.809], [9.524, 6.084, 10.23], [9.484, 2.848, 12.54], [3.602, 1.123, 5.822], [2.011, 4.509, 14.148], [8.343, 5.433, 6.509], [1.749, 6.509, 8.01], [6.666, 10.082, 14.109], [7.419, 8.525, 12.024], [5.746, 3.326, 8.73], [9.055, 0.923, 9.25], [5.006, 7.688, 10.012], [5.972, 8.356, 8.932], [3.092, 10.142, 5.319], [4.138, 3.494, 8.58], [7.402, 0.724, 17.666], [0.891, 7.818, 21.311], [0.939, 9.569, 23.265], [8.651, 6.09, 15.806], [2.305, 9.567, 21.79], [3.665, 5.489, 16.011], [2.039, 6.06, 19.641], [7.554, 2.56, 21.809], [0.919, 7.951, 19.078], [6.143, 0.815, 21.32], [8.594, 2.467, 18.148], [4.921, 1.801, 18.082], [10.146, 4.311, 22.901], [2.026, 9.624, 19.677], [8.998, 9.565, 23.331], [0.578, 4.37, 19.179], [2.026, 2.523, 19.643], [8.665, 4.31, 21.522], [4.136, 4.162, 18.774], [7.554, 6.061, 21.809], [3.741, 9.565, 23.325], [9.0, 6.065, 23.331], [2.305, 2.566, 21.788], [7.458, 9.588, 19.693], [6.232, 7.904, 19.183], [9.707, 4.078, 17.58], [9.968, 2.552, 19.579], [7.557, 9.562, 21.804], [2.079, 0.853, 17.572], [5.016, 9.413, 18.852], [6.184, 2.561, 23.281], [6.138, 4.31, 21.322], [2.304, 6.067, 21.79], [3.42, 7.818, 21.506], [7.36, 5.957, 19.654], [8.668, 7.812, 21.517], [10.144, 7.813, 22.9], [6.023, 4.411, 19.219], [8.471, 2.079, 14.828], [6.14, 7.806, 21.322], [8.999, 2.56, 23.334], [10.146, 0.814, 22.9], [6.185, 6.059, 23.281], [2.727, 9.58, 16.513], [0.888, 4.316, 21.309], [6.021, 0.588, 19.156], [10.032, 9.582, 19.54], [5.124, 6.366, 18.566], [0.941, 2.566, 23.266], [3.14, 2.602, 17.891], [7.156, 2.571, 19.666], [4.887, 4.314, 22.903], [6.183, 9.563, 23.272], [3.285, 5.914, 17.895], [1.84, 4.316, 17.646], [3.422, 0.815, 21.504], [9.9, 0.922, 17.605], [4.887, 7.814, 22.903], [3.283, 2.878, 15.89], [10.102, 6.209, 18.925], [0.783, 0.772, 19.216], [3.418, 4.319, 21.507], [0.94, 6.065, 23.267], [8.872, 9.583, 17.964], [0.893, 0.82, 21.309], [4.888, 0.813, 22.901], [6.063, 7.607, 15.267], [10.466, 8.509, 17.298], [8.671, 0.813, 21.514], [8.494, 5.822, 17.72], [3.742, 2.566, 23.317], [3.742, 6.068, 23.322], [4.543, 10.056, 15.982], [1.632, 0.958, 11.004], [5.356, 9.062, 14.785], [7.723, 7.831, 17.801], [3.529, 4.278, 11.821], [10.111, 1.807, 10.165], [2.478, 7.788, 17.697], [7.06, 2.102, 12.501], [8.698, 8.352, 14.289], [0.604, 6.783, 14.897], [5.864, 1.933, 15.408], [7.178, 4.15, 17.612], [2.424, 9.399, 13.705], [0.662, 2.261, 15.25], [1.851, 0.075, 14.89], [7.574, 6.987, 14.764], [2.781, 0.179, 12.153], [1.357, 2.642, 11.669]]}, "run_times": ["melt and quench of 2 cells with the learned potential PET-MAD, 64 runs (162 atoms): 2,515 to 5,271 s each on 4 vCPUs (AMD EPYC, Intel Xeon).", "r²SCAN relaxation, 128 runs (162 atoms): 84 to 915 s each on 16 vCPUs (AMD EPYC, Intel Xeon).", "HSE06 single point, 4 runs (162 atoms): 379 to 1,149 s each on 16 vCPUs (AMD EPYC, Intel Xeon)."]}